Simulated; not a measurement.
{"material": "amorphous SiO₂/largely crystalline HfO₂ with an oxide layer of 50% Ba and 50% Po", "family": "dipole layers between amorphous silica and largely crystalline hafnia", "design": {"dopant": "Ba", "codopant": "Po", "share": 50}, "added_cations_1e14_per_cm2": {"Ba": 3.63, "Po": 3.63}, "method": "Learned potentials made this structure. NEP89 quenched the two films, and PET-MAD relaxed them, and then, with every mass set to 25 u, melted the middle of the stack at 5000 K, held it at 3200 K for 4.5 ps, cooled it to 1400 K in 9 ps and then to 100 K, and relaxed it. r²SCAN at 500 eV (PAW, Γ point, dipole correction) then relaxed it for up to 12 steps, towards 0.12 eV/Å. Atoms tagged 0 stayed where the potentials put them, and those tagged 2 moved as one body. The undoped stacks' and crystalline oxides' values were calculated beforehand in the DFT code, with the same PAW files. A threshold shift is the vacuum step of a blank, which is the same stack with a layer of HfO₂, less this stack's.", "check_against_measurements": "This method missed its check: for six elements, differences between mean shifts were 0.32 V off, where 0.25 was allowed and predicting no change gives 0.44. That supports a large change's direction, and not its size. The other quantities are unchecked. No measured shift was compared for Ba. No measured shift was compared for Po.", "limits": "There is no silicon channel, gate metal or fixed charge, and the layer was put at the interface by hand. The potentials have no explicit long-range electrostatics. PET-MAD's energies favour large dipoles more than r²SCAN's do, so it probably exaggerates differences between layers. The slab's free faces can set its gap. The melt's height is fixed by an assumed volume for each oxide, which the added thickness mostly repeats.", "note": "This is one small glass. Its step scatters from glass to glass by 0.6 to 1.2 V, depending on the layer, so only the mean of many is a prediction. A state's shares are as the DFT code divides it among the atoms, and another division would give other shares.", "zero_of_the_shifts": "The blank only adds HfO₂ to HfO₂, which should shift nothing, yet its vacuum step lies 0.26 ± 0.05 V from that of the stack with no layer, for an unknown cause. So the zero of these shifts is unsure by about that much, and those from the blank were mostly more negative than the measured ones.", "threshold_shift_of_all_cells_V": {"mean": -1.152, "standard_error": 0.073, "cells": 127, "mean_from_the_stack_with_no_layer": -0.888}, "r2SCAN": {"vacuum_step_hafnia_less_silica_eV": 0.421, "slab_gap_eV": 2.689, "highest_filled_state_shares": {"Si": 0.0, "O": 0.94, "Hf": 0.05, "Po": 0.0, "Ba": 0.0}, "lowest_empty_state_shares": {"Si": 0.04, "O": 0.45, "Hf": 0.01, "Po": 0.48, "Ba": 0.03}, "threshold_shift_V": -1.948, "largest_force_left_eV_per_angstrom": 0.185, "dopants": {"Ba": {"effective_coordination_number": 4.98, "oxygen_bond_angstrom": 2.703, "share_of_its_oxygens_on_Si": 0.39, "share_of_its_oxygens_on_Hf": 0.5}, "Po": {"effective_coordination_number": 3.97, "oxygen_bond_angstrom": 2.109, "share_of_its_oxygens_on_Si": 0.31, "share_of_its_oxygens_on_Hf": 0.5}}, "Si_O_Si_bridges": 43, "oxygens_on_one_Si": 10, "O_O_bonds": 0}, "structure_from_the_learned_potentials": {"cell_angstrom": [10.5, 10.5, 30.0], "elements": "Si Si O O Si O Si O Si Si O O O O O O Si O O Si O O Si O O O O O Si O O O O Si O O Si Si O O Si O Si Si O O Si Si O O O O O O Si O O O O O O O Si O O Si O Si Si O O Si O O O Hf Hf O Hf Hf O Hf Hf O O O O O O Hf O O O O O O O O O Hf Hf O O O Hf Hf O O O Hf O O O O Hf O Hf O O Hf Hf O Hf Hf Hf Hf O O O O O Hf O Hf O O O O O Hf O O O Hf Po O O Po Ba O O O O Po Ba O Ba Ba O O O O Po O", "tags": "10101111000111100010000110110000000110011110001110101001110001100001000111221222111212212211122122212112111212222121112212112121112222112121112211111111111111111111", "positions_angstrom": [[0.456, 3.692, 11.906], [3.743, 7.962, 6.326], [10.276, 4.267, 15.65], [6.683, 7.696, 8.221], [10.137, 6.618, 12.079], [1.352, 8.024, 9.557], [8.067, 9.829, 10.92], [2.752, 5.7, 9.466], [7.82, 4.75, 7.379], [2.595, 2.684, 7.655], [5.491, 1.182, 6.492], [2.893, 9.855, 12.457], [4.039, 4.602, 13.142], [8.398, 0.794, 11.528], [6.97, 9.799, 9.742], [7.615, 5.301, 8.897], [2.109, 6.927, 8.635], [10.08, 1.79, 8.491], [6.443, 6.774, 10.708], [6.416, 6.373, 9.105], [4.412, 10.348, 8.454], [3.906, 3.559, 7.974], [4.159, 0.345, 6.918], [2.894, 7.56, 14.512], [5.202, 10.412, 13.587], [9.396, 4.462, 7.215], [4.064, 1.983, 12.439], [4.872, 0.096, 10.946], [6.806, 7.455, 6.609], [1.114, 6.364, 7.503], [6.284, 1.548, 8.988], [2.072, 2.208, 9.091], [2.573, 7.153, 5.473], [4.028, 4.717, 9.095], [5.128, 5.672, 8.442], [0.126, 3.57, 10.323], [10.223, 8.091, 9.676], [6.64, 1.864, 7.423], [7.368, 5.939, 6.353], [2.018, 3.412, 12.087], [9.881, 1.071, 12.194], [0.199, 5.162, 12.533], [9.466, 0.283, 17.715], [9.496, 8.738, 6.681], [3.752, 9.564, 6.026], [1.523, 3.654, 6.982], [4.191, 0.336, 12.409], [0.572, 2.118, 9.702], [4.252, 4.022, 10.564], [0.493, 5.216, 5.286], [6.129, 6.896, 13.338], [6.892, 3.44, 7.146], [10.172, 10.434, 13.3], [9.544, 8.254, 8.242], [1.056, 6.641, 5.911], [9.899, 6.71, 10.471], [9.538, 9.285, 10.498], [0.469, 1.075, 10.941], [3.296, 7.754, 7.89], [2.926, 1.389, 6.764], [8.011, 1.134, 7.026], [0.046, 0.192, 18.94], [3.659, 3.51, 12.055], [10.473, 7.84, 5.728], [5.292, 7.533, 5.993], [9.605, 1.288, 6.997], [10.063, 10.273, 6.616], [5.6, 0.184, 9.539], [0.107, 3.94, 6.278], [7.954, 8.522, 6.139], [10.096, 2.412, 5.889], [7.146, 7.232, 12.197], [2.695, 0.86, 19.699], [0.499, 9.271, 21.088], [1.782, 4.044, 22.897], [8.501, 0.543, 24.279], [1.792, 9.376, 19.425], [4.5, 7.549, 22.704], [3.254, 0.546, 24.289], [5.915, 2.295, 23.179], [9.351, 9.439, 16.76], [10.289, 7.26, 16.97], [10.499, 3.281, 17.292], [9.752, 4.048, 22.693], [0.197, 2.242, 21.082], [9.751, 0.546, 22.697], [4.55, 2.299, 24.655], [5.668, 9.307, 21.029], [4.5, 0.549, 22.701], [0.668, 5.796, 23.179], [3.246, 4.146, 19.095], [3.239, 5.882, 20.912], [8.452, 9.251, 20.662], [9.749, 7.547, 22.694], [1.781, 7.547, 22.899], [0.758, 7.73, 12.486], [9.799, 2.298, 24.653], [7.359, 9.296, 24.703], [7.358, 5.791, 24.708], [6.928, 2.228, 18.716], [5.915, 9.296, 23.181], [0.069, 7.794, 15.075], [8.18, 2.248, 20.551], [2.108, 2.296, 24.714], [9.604, 7.702, 20.632], [9.337, 0.559, 20.627], [9.825, 1.494, 16.748], [2.109, 9.296, 24.714], [5.622, 7.266, 18.773], [3.253, 7.546, 24.291], [7.03, 0.545, 22.887], [4.5, 4.053, 22.703], [1.78, 0.546, 22.901], [5.124, 1.115, 18.729], [0.668, 2.295, 23.182], [5.31, 2.308, 21.077], [9.619, 3.838, 20.477], [5.744, 5.858, 21.075], [9.8, 9.292, 24.653], [8.504, 7.542, 24.28], [3.143, 1.345, 17.771], [7.357, 2.293, 24.702], [4.497, 0.425, 20.613], [4.432, 7.551, 20.541], [0.667, 9.295, 23.182], [1.908, 5.636, 19.361], [7.031, 4.046, 22.889], [2.858, 7.567, 19.015], [2.388, 9.988, 17.534], [4.19, 0.781, 16.135], [7.027, 7.543, 22.895], [3.253, 4.045, 24.29], [9.799, 5.793, 24.65], [8.503, 4.043, 24.278], [0.426, 5.836, 20.968], [0.547, 4.067, 19.105], [4.55, 5.796, 24.665], [1.93, 2.702, 16.965], [2.107, 5.796, 24.71], [4.555, 4.246, 20.597], [6.599, 10.04, 15.873], [6.039, 4.045, 19.174], [4.552, 9.298, 24.659], [5.913, 5.793, 23.186], [7.102, 5.791, 18.573], [3.236, 9.232, 20.815], [8.135, 0.557, 18.601], [8.37, 9.709, 14.795], [8.093, 4.588, 14.785], [10.002, 2.64, 12.725], [8.543, 6.416, 16.849], [6.72, 2.527, 16.735], [8.6, 6.567, 12.651], [5.872, 1.378, 15.117], [4.401, 8.59, 16.63], [8.033, 1.123, 14.402], [3.882, 7.084, 12.177], [2.238, 4.814, 15.157], [8.474, 5.982, 20.08], [1.266, 5.984, 17.331], [8.662, 3.606, 18.456], [7.511, 8.831, 12.087], [1.49, 8.973, 14.05], [0.124, 7.935, 18.87]]}, "structure_after_r2SCAN": {"cell_angstrom": [10.5, 10.5, 30.0], "elements": "Si Si O O Si O Si O Si Si O O O O O O Si O O Si O O Si O O O O O Si O O O O Si O O Si Si O O Si O Si Si O O Si Si O O O O O O Si O O O O O O O Si O O Si O Si Si O O Si O O O Hf Hf O Hf Hf O Hf Hf O O O O O O Hf O O O O O O O O O Hf Hf O O O Hf Hf O O O Hf O O O O Hf O Hf O O Hf Hf O Hf Hf Hf Hf O O O O O Hf O Hf O O O O O Hf O O O Hf Po O O Po Ba O O O O Po Ba O Ba Ba O O O O Po O", "tags": "10101111000111100010000110110000000110011110001110101001110001100001000111221222111212212211122122212112111212222121112212112121112222112121112211111111111111111111", "positions_angstrom": [[0.406, 3.823, 11.816], [3.743, 7.962, 6.326], [9.617, 5.082, 15.569], [6.683, 7.696, 8.221], [9.974, 6.704, 12.065], [1.335, 7.992, 9.585], [8.076, 9.909, 10.821], [2.743, 5.692, 9.443], [7.82, 4.75, 7.379], [2.595, 2.684, 7.655], [5.491, 1.182, 6.492], [2.821, 10.007, 12.401], [3.937, 4.738, 13.134], [8.31, 0.917, 11.363], [6.962, 9.794, 9.66], [7.615, 5.301, 8.897], [2.109, 6.927, 8.635], [10.08, 1.79, 8.491], [6.388, 6.806, 10.692], [6.416, 6.373, 9.105], [4.412, 10.348, 8.454], [3.906, 3.559, 7.974], [4.159, 0.345, 6.918], [2.592, 7.891, 14.507], [5.1, 10.585, 13.626], [9.396, 4.462, 7.215], [4.016, 2.093, 12.389], [4.916, 0.146, 10.966], [6.806, 7.455, 6.609], [1.114, 6.364, 7.503], [6.284, 1.548, 8.988], [2.072, 2.208, 9.091], [2.573, 7.153, 5.473], [4.028, 4.717, 9.095], [5.128, 5.672, 8.442], [0.122, 3.668, 10.219], [10.206, 8.139, 9.682], [6.64, 1.864, 7.423], [7.368, 5.939, 6.353], [1.962, 3.51, 12.001], [9.728, 1.262, 12.141], [0.207, 5.309, 12.428], [8.915, 0.956, 17.447], [9.496, 8.738, 6.681], [3.752, 9.564, 6.026], [1.523, 3.654, 6.982], [4.135, 0.443, 12.384], [0.563, 2.178, 9.695], [4.258, 4.058, 10.564], [0.493, 5.216, 5.286], [6.012, 7.154, 13.289], [6.892, 3.44, 7.146], [9.879, 10.667, 13.304], [9.544, 8.254, 8.242], [1.056, 6.641, 5.911], [9.735, 6.804, 10.457], [9.571, 9.413, 10.421], [0.406, 1.186, 10.96], [3.296, 7.754, 7.89], [2.926, 1.389, 6.764], [8.011, 1.134, 7.026], [-0.503, 0.843, 18.666], [3.595, 3.626, 12.05], [10.473, 7.84, 5.728], [5.292, 7.533, 5.993], [9.605, 1.288, 6.997], [10.063, 10.273, 6.616], [5.598, 0.191, 9.539], [0.107, 3.94, 6.278], [7.954, 8.522, 6.139], [10.096, 2.412, 5.889], [7.065, 7.349, 12.141], [2.124, 1.541, 19.445], [-0.08, 9.971, 20.832], [1.206, 4.71, 22.661], [7.926, 1.209, 24.043], [1.2, 10.046, 19.147], [3.925, 8.215, 22.468], [2.679, 1.211, 24.053], [5.34, 2.961, 22.943], [8.899, 10.106, 16.48], [9.679, 7.732, 16.827], [9.904, 3.978, 17.137], [9.177, 4.714, 22.457], [-0.405, 2.867, 20.85], [9.176, 1.212, 22.461], [3.975, 2.965, 24.419], [5.064, 9.978, 20.796], [3.925, 1.215, 22.465], [0.093, 6.461, 22.943], [2.631, 4.66, 18.923], [2.759, 6.49, 20.682], [7.879, 9.869, 20.402], [9.174, 8.213, 22.458], [1.206, 8.213, 22.663], [0.535, 7.872, 12.458], [9.224, 2.964, 24.417], [6.784, 9.962, 24.467], [6.783, 6.457, 24.472], [6.38, 2.886, 18.544], [5.34, 9.961, 22.945], [-0.288, 8.245, 14.988], [7.57, 2.869, 20.34], [1.533, 2.962, 24.478], [9.074, 8.347, 20.415], [8.782, 1.169, 20.389], [9.231, 2.209, 16.52], [1.534, 9.962, 24.478], [4.944, 8.098, 18.585], [2.678, 8.212, 24.055], [6.455, 1.211, 22.651], [3.925, 4.719, 22.467], [1.205, 1.212, 22.665], [4.569, 1.755, 18.483], [0.093, 2.961, 22.946], [4.789, 2.958, 20.814], [8.992, 4.455, 20.286], [5.271, 6.509, 20.686], [9.225, 9.958, 24.417], [7.929, 8.208, 24.044], [2.588, 2.039, 17.549], [6.782, 2.959, 24.466], [3.913, 1.086, 20.383], [3.763, 8.264, 20.31], [0.092, 9.961, 22.946], [1.328, 6.227, 19.219], [6.456, 4.712, 22.653], [2.188, 8.196, 18.847], [1.906, 10.659, 17.277], [3.681, 1.581, 15.857], [6.452, 8.209, 22.659], [2.678, 4.711, 24.054], [9.224, 6.459, 24.414], [7.928, 4.709, 24.042], [-0.04, 6.558, 20.769], [-0.049, 4.687, 18.972], [3.975, 6.462, 24.429], [1.329, 3.364, 16.736], [1.532, 6.462, 24.474], [3.984, 4.831, 20.333], [6.241, 10.791, 15.955], [5.395, 4.696, 18.824], [3.977, 9.964, 24.424], [5.338, 6.459, 22.95], [6.39, 6.577, 18.738], [2.622, 9.93, 20.573], [7.589, 1.214, 18.35], [7.793, 10.248, 14.664], [7.238, 5.287, 15.044], [9.9, 2.825, 12.614], [7.815, 7.153, 16.806], [6.165, 3.201, 16.493], [8.449, 6.586, 12.633], [5.467, 1.972, 14.98], [4.011, 9.347, 16.495], [7.655, 1.615, 14.147], [3.716, 7.303, 12.233], [1.677, 5.351, 15.045], [7.994, 6.583, 20.064], [0.677, 6.488, 17.227], [8.07, 4.241, 18.262], [7.533, 8.905, 11.982], [1.161, 9.234, 13.939], [-0.476, 8.591, 18.608]]}, "run_times": ["melt and quench of 2 cells with the learned potential PET-MAD, 64 runs (164 atoms): 2,503 to 6,316 s each on 4 vCPUs (AMD EPYC, Intel Xeon).", "r²SCAN relaxation, 127 runs (164 atoms): 469 to 2,619 s each on 16 vCPUs (AMD EPYC, Intel Xeon).", "HSE06 single point, 4 runs (164 atoms): 750 to 1,124 s each on 16 vCPUs (AMD EPYC, Intel Xeon)."]}